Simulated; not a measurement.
{"formula": "KGePo3", "space_group": "P-1", "property": "orbital make-up of the electronic states", "method": {"name": "r²SCAN+rVV10, with Löwdin's projections of the states", "program": "our DFT code", "known_error": "In our tests on 61 crystals, our DFT code and VASP agreed within 0.05 eV on a centre and 1 point on a share nine times in ten, but another choice of orbitals often changes a share by 10 to 60% of itself, and typically moves a centre by 0.1 eV, or by 0.3 for an early metal's d and 0.7 for a metal's p."}, "notes": ["Our DFT code projects the states on free atoms' orbitals, made orthogonal by Löwdin's method, and our own script averages over energy, so counts and shares are approximate.", "A shell's centre is the mean energy of the middle 80% of its filled states, over all its element's atoms, and its marks are the means around their 10% and 90% points. Its count includes its share of the bonds, so a formally empty shell has one too.", "Energies are from the valence-band top, and states are counted down to −17 eV. A shell may have gaps between its marks, so its centre is a mean and needn't be a level. Weight in a distant band can pull a mark far out, and the centre too.", "The shares of the highest filled and the lowest empty state are means over any states that are degenerate with them. Those within 0.3 eV can differ, since a flatter band nearby can outweigh that state.", "The rest of the states lies in shells that aren't named, such as most elements' outer s, or in no orbital, as between the atoms. Most metals' empty p shells aren't projected on, so their neighbours' counts and shares take in part of that weight.", "These states are calculated without spin–orbit coupling, which would split Po 6p, and could mix or swap the make-up of the band edges.", "The remaining notes are on the crystal's structure and ground state.", "Nearly all the compounds of Po from which the hull is built are copies of like elements' compounds, so a missing competing phase is likelier than usual.", "The ground state's two gaps alone don't show whether spin–orbit coupling has inverted the bands.", "Without spin–orbit coupling, the gap in r²SCAN+rVV10 of a compound of Pb, Bi or Po can be far wider than the real one, as it is in PbTe and Bi₂Te₃."], "structure": {"cell": {"a": 7.487, "b": 7.749, "c": 8.201, "alpha": 107.33, "beta": 114.66, "gamma": 103.54}, "sites": [["K", "2i", 0.227, 0.2283, 0.3042], ["Ge", "2i", 0.143, 0.4357, 0.8776], ["Po", "2i", 0.2367, 0.6335, 0.6801], ["Po", "2i", 0.2748, 0.1424, 0.8557], ["Po", "2i", 0.2887, 0.7266, 0.249]], "relaxed_in": "r²SCAN+rVV10", "starting_structure": "a guess, made by putting other elements into another crystal's structure, with its cell estimated from like compounds, by learned potentials and a fit to DFT's volumes"}, "values": {"filled_shells": {"K 3p": {"electrons_per_atom": 6.0, "centre_eV": -14.58, "lower_mark_eV": -14.6, "upper_mark_eV": -14.5}, "Ge 4s": {"electrons_per_atom": 1.5, "centre_eV": -8.66, "lower_mark_eV": -13.4, "upper_mark_eV": -5.6}, "Ge 4p": {"electrons_per_atom": 2.5, "centre_eV": -3.88, "lower_mark_eV": -11.6, "upper_mark_eV": -1.4}, "Po 6p": {"electrons_per_atom": 4.3, "centre_eV": -2.22, "lower_mark_eV": -5.0, "upper_mark_eV": -0.6}}, "shares_within_0.3_eV_of_the_valence_band_top_percent": {"Po 6p": 92, "Ge 4p": 3, "Ge 4s": 1, "the rest": 4}, "shares_within_0.3_eV_of_the_conduction_band_bottom_percent": {"Po 6p": 65, "Ge 4s": 17, "Ge 4p": 9, "the rest": 8}, "shares_of_the_highest_filled_state_percent": {"Po 6p": 91, "Ge 4p": 5, "the rest": 4}, "shares_of_the_lowest_empty_state_percent": {"Po 6p": 64, "Ge 4s": 14, "Ge 4p": 7, "the rest": 14}}, "ground_state": {"method": "r²SCAN+rVV10", "program": "our DFT code", "energy_above_hull_meV_per_atom": 57, "magnetic_order": "none"}, "notes_on_the_results": {"notes": ["The highest energy at which K 3p holds most of the states is −14.47 eV, and the next band begins 0.15 eV above that."]}, "run_times": {"this_property": ["Our DFT code, r²SCAN+rVV10 single point with density of states (10 atoms, 5×5×5 k-mesh, 9×9×9 k-mesh for the density of states): 2.3 min on 16 vCPUs (Intel Xeon)."]}}